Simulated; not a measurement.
{"formula": "TbCu(SO4)(OH)3", "space_group": "Pnma", "property": "relaxed structure and formation energy", "method": {"name": "r²SCAN", "program": "our DFT code", "known_error": "On compounds of trivalent lanthanides with 4f in the core in our tests, it missed measured volumes by 1.5% and five formation enthalpies by 0.1 eV per atom on average. Its competing phases and elements may have used any of our builds. Put on one zero, their energies agreed within 0.13 meV per atom in nine of ten, but about one magnetic run in fifty ended in another state."}, "notes": ["The hull is built from a list of measured and predicted phases of these elements, in the same method. Most of those were relaxed by a learned potential and then loosely by DFT, which in a few left the potential's cell as it was.", "The formation energy leaves out zero-point energy, which matters with so much hydrogen.", "A label such as H1 counts that element's sites, in the structure's order.", "Our list of phases has no other structure of this formula, so none was compared.", "Tb is calculated as trivalent, with its 4f electrons held in the core, so their moment and levels are left out. Its PAW file is pslibrary's, regenerated with an added f projector that was set by agreement with VASP.", "Holding 4f in the core leaves false steps in formation energy from one lanthanide to the next. In our tests against measurement, and relative to La₂O₃, the sesquioxides in plain r²SCAN are bound too weakly by 0.4 eV for each Pr, 0.25 for Nd and 0.1 for Sm, and too strongly by up to 0.1 for Tb to Er and 0.2 for Tm. Gd's and Lu's, with 4f in the valence, are 0.15 and 0.2 too weak on that scale. The steps are smaller in alloys. The energy above the hull mostly cancels these steps. A frozen 4f shell overstates the lanthanides' contraction. In our r²SCAN tests against measured cells, insulators' volumes were typically 2% too large with Pr or Nd and 1 to 2% too small with Dy to Tm, against 0.5% too large with Y, La or Lu. Tb's filled 4f level can really lie above the anions' bands, and narrow the gap greatly. Tb₂O₃'s measured optical gap is 3.8 eV (quoted by Gillen et al., arXiv:1208.0503), while in our test HSE06 gave 5.1 with Tb's 4f shell frozen.", "r²SCAN can choose the wrong magnetic order, or give one to a crystal that really has none."], "caution": "Some of these results are doubtful; see the notes after them.", "values": {"formation_energy_eV_per_atom": -1.776, "energy_above_hull_meV_per_atom": 2, "band_gap_eV": 1.67, "gap_is_direct": false, "least_direct_gap_eV": 2.03, "density_g_per_cm3": 4.46, "volume_Å3_per_atom": 10.58, "magnetic_order_without_4f_moments": "ferromagnetic", "kind_of_order_is_decided_in_this_method": false, "net_moment_without_4f_moments_μB_per_formula_unit": 1.0, "dimensions_of_bonding": 3, "is_polar": false, "nearest_neighbours_Å": {"H–O": 0.97, "S–O": 1.47, "Cu–O": 1.95, "Tb–O": 2.31}, "neighbours": {"Tb": "8 O at 2.31 to 2.40 Å", "Cu": "6 O (2 at 1.95, 2 at 1.97 and 2 at 2.54 Å)", "H1": "1 O at 0.97 Å, facing 1 O at 1.91 Å (O–H···O 162°)", "H2": "1 O at 0.97 Å, facing 1 O at 2.32 Å (O–H···O 121°)", "S": "4 O (1 at 1.47 and 3 at 1.48 Å)", "O1": "1 H at 0.97 Å, 2 Cu at 1.95 Å (Cu–O–Cu 105°) and 1 Tb at 2.38 Å", "O2 and O5": "1 S at 1.48 Å and 1 Tb at 2.31 to 2.38 Å", "O3": "1 S at 1.47 Å and 2 Cu at 2.54 Å", "O4": "1 H at 0.97 Å, 1 Cu at 1.97 Å and 2 Tb at 2.39 and 2.40 Å"}, "shortest_distances_of_other_pairs_Å": {"Cu–Cu": 3.09, "Tb–Cu": 3.36, "Tb–Tb": 3.92}, "lowest_mixture_of_other_formulas": [{"formula": "Tb2Cu(SO4)2(OH)4", "space_group": "P2_1/c", "share_of_atoms": 0.621, "formation_energy_eV_per_atom": -1.98, "structure_is_from": "the Materials Project"}, {"formula": "Tb2(SO4)3·8H2O", "space_group": "C2/c", "share_of_atoms": 0.243, "formation_energy_eV_per_atom": -1.598, "structure_is_from": "the Materials Project"}, {"formula": "CuO", "space_group": "C2/c", "share_of_atoms": 0.095, "formation_energy_eV_per_atom": -0.771, "structure_is_from": "the Materials Project"}, {"formula": "Tb(OH)3", "space_group": "P6_3/m", "share_of_atoms": 0.041, "formation_energy_eV_per_atom": -2.12, "structure_is_from": "the Materials Project"}], "energy_above_that_mixture_meV_per_atom": 2}, "measured": ["Measured at 223 K: a = 13.975 Å, b = 6.209 Å and c = 6.375 Å (Wang et al., Journal of Rare Earths, 2006; COD 1508435). The relaxed volume is 0.6% smaller. In the measured cell, the relaxed fractional coordinates put every atom but H within 0.12 Å of its measured place, and every H within 0.39 Å. A measured place of H is often rough, above all where it was found with X-rays, which hardly see H and put it too near the atom that it is bonded to.", "Measured: volume 10.64 Å³/atom (223 K, diffraction)."], "structure": {"cell": {"a": 14.09, "b": 6.174, "c": 6.322}, "sites": [["Tb", "4c", 0.081, 0.25, 0.4356], ["Cu", "4a", 0, 0, 0], ["H", "4c", 0.1325, 0.25, -0.0414], ["H", "8d", 0.1012, 0.5719, 0.719], ["S", "4c", 0.3064, 0.25, 0.7312], ["O", "4c", 0.0801, 0.25, 0.0591], ["O", "4c", 0.2021, 0.25, 0.6988], ["O", "4c", 0.3575, 0.25, 0.5284], ["O", "8d", 0.0383, 0.512, 0.6999], ["O", "8d", 0.169, 0.5556, 0.3569]], "relaxed_in": "r²SCAN", "before_relaxation": {"source": "a measured one from the Crystallography Open Database", "space_group": "Pnma", "cell": {"a": 13.975, "b": 6.209, "c": 6.375}, "sites": [["Tb", "4c", 0.0818, 0.25, 0.4387], ["Cu", "4a", 0, 0, 0], ["H", "4c", 0.135, 0.25, 0.019], ["H", "8d", 0.084, 0.583, 0.717], ["S", "4c", 0.3086, 0.25, 0.7354], ["O", "4c", 0.0795, 0.25, 0.0621], ["O", "4c", 0.2056, 0.25, 0.6925], ["O", "4c", 0.3639, 0.25, 0.5398], ["O", "8d", 0.0375, 0.5099, 0.6998], ["O", "8d", 0.1691, 0.5591, 0.3602]]}}, "notes_on_the_results": {"notes": ["DFT reaches this structure both by itself and after a learned potential has taken the relaxation's first steps. No distortion of lower symmetry was looked for, except any that an order of spins or orbitals brings, so the crystal may be unstable against one.", "Through its 8 O, Tb shares edges with 2 Tb and 2 Cu, and corners with 2 Cu and 3 S. Through its 6 O, Cu shares edges with 2 Tb and 2 Cu, and corners with 2 Tb and 2 S. Through its 4 O, S shares corners with 3 Tb and 2 Cu.", "The formation energy is relative to hcp Tb (taken without spin, though weak 5d moments would lower that metal by about 20 meV per atom in r²SCAN with 4f frozen), fcc Cu, H₂ molecules, orthorhombic S₈ and O₂ molecules.", "The relaxed crystal is itself among the listed phases, and the Materials Project or the COD lists a sample in its space group.", "The magnetic order is undecided, since the lowest states are too close to rank with confidence.", "The band gap runs from the top of the valence bands at the zone-boundary point k = (0, 0, 0.5) in the majority spin to the bottom of the conduction bands at Γ in the other. The least direct gap within one spin lies at the zone-boundary point k = (0, 0, 0.5). Here k is in the reciprocal axes of the conventional cell.", "Without a U, the gap in r²SCAN of a compound with moments on an open d shell can be several times too narrow."]}, "run_times": {"relaxation_and_ground_state": ["The learned potential PET-OMat, first guess at the structure, which DFT may not use (52 atoms): 14 s on 4 vCPUs (AMD EPYC).", "Our DFT code, r²SCAN single point, 21 runs (spin-polarised): from 11 s (52 atoms, 16 k-points, light settings) to 50 s (52 atoms, 72 k-points) on 16 vCPUs (AMD EPYC), summing to 8.6 min.", "Our DFT code, r²SCAN single point (52 atoms, 18 k-points, light settings): 24 s on 4 vCPUs (AMD EPYC).", "Our DFT code, r²SCAN relaxation, 2 runs (52 atoms, 18 k-points, spin-polarised): 31 s (7 steps) and 35 s (8 steps) on 16 vCPUs (AMD EPYC).", "Our DFT code, r²SCAN single point with band energies, 3 runs (52 atoms, 72 k-points, spin-polarised): from 32 s (bands at 7 k-points) to 60 s (bands at 49 k-points) on 16 vCPUs (AMD EPYC), summing to 2.3 min.", "Together these used 3.2 vCPU-hours."]}}